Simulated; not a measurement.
{"formula": "V2Mn3Ru3", "space_group": "R3m", "property": "magnetocrystalline anisotropy and orbital moments", "method": {"name": "r²SCAN with spin–orbit coupling, in the projected form, by second variation, summed by tetrahedra", "program": "dft", "known_error": "On 20 ferromagnetic metals in our tests, given their measured structures and orders, it had the measured easy direction for 16 and the anisotropy constant within a factor of two for 10, but another order can reverse its sign. r²SCAN has no unique form for spins that can tilt. On 60 random magnets with small cells, in the DFT code but with smearing, older PAW data and coarser k-meshes, the spin–orbit part in its multicollinear form, which we trust less, differed from the projected form's by a median of 21%, and had the other sign for 6. In the projected form, second variation came within 10% of self-consistent runs for 56 of the 58 of those that had both."}, "notes": ["The anisotropy is for 0 K, and includes the dipolar energy. We haven't tested the orbital moments against measurements.", "The remaining notes are on the crystal's structure and ground state.", "r²SCAN can give a metal moments that are too large, or that the real one lacks, and can choose the wrong order.", "r²SCAN's large moments on Mn made several metals' volumes over 5% too large in our tests."], "values": {"anisotropy_constant_MJ_per_m3": -0.29, "anisotropy_energy_meV_per_magnetic_atom": -0.04, "easy_plane_at_right_angles_to": "c", "direction_is_clear_of_the_k_point_error": true, "field_that_turns_it_out_of_the_plane_T": 0.99, "spin_magnetisation_T": 0.74, "orbital_moments_μB": {"spins along c": {"V1": -0.009, "V2": -0.02, "Mn1": 0.023, "Mn2": 0.02, "Mn3": 0.012, "Ru1": -0.007, "Ru2": -0.012}, "spins along a": {"V1": -0.011, "V2": -0.014, "Mn1": 0.028, "Mn2": 0.019, "Mn3": 0.019, "Ru1": -0.011, "Ru2": -0.022}}}, "structure": {"cell": {"a": 4.241, "c": 20.76}, "sites": [["V", "3a", 0, 0, 0], ["V", "3a", 0, 0, 0.5023], ["Mn", "3a", 0, 0, 0.1253], ["Mn", "3a", 0, 0, 0.2511], ["Mn", "3a", 0, 0, 0.7524], ["Ru", "3a", 0, 0, 0.3784], ["Ru", "3a", 0, 0, 0.6281], ["Ru", "3a", 0, 0, 0.8757]], "relaxed_in": "r²SCAN", "starting_structure": "a calculated one from the Alexandria database"}, "ground_state": {"method": "r²SCAN", "program": "dft", "energy_above_hull_meV_per_atom": 39, "magnetic_order": "ferrimagnetic"}, "notes_on_the_results": {"notes": ["In the calculated order, spins are opposed in all of the Mn1–Mn3 pairs at 2.58 Å and in all of the Mn1–V1 pairs at 2.60 Å. An element's sites are numbered as they come in the structure. The real crystal's pattern can be another.", "Spin–orbit coupling is added to the collinear state by second variation. In r²SCAN the spin moments within atomic spheres are V1 0.81, V2 1.15, Mn1 −2.99, Mn2 3.70, Mn3 3.64, Ru1 0.12, Ru2 0.06 μB. The magnetic atoms are taken to be those of V1, V2, Mn1, Mn2 and Mn3.", "The spins lie in the plane at right angles to c. Along c they cost 0.0395 meV per magnetic atom more, so K = −0.294 MJ/m³, to within about 0.018 from the k-points and how they are summed.", "In meV per magnetic atom, the energy along a less that along c is made of −0.0397 from spin–orbit coupling in second variation with smearing, +0.0019 from removing the smearing and −0.0017 from the dipolar fields between the atoms (without a sample's shape). Half the change in each element's spin–orbit energy is V −0.0038, Mn +0.0133, Ru −0.0490. That splits what two elements cause together equally between them, and would add up to the first part if second order were exact.", "Orbital moments are means over a site's atoms, projected on orthogonalised (Löwdin) atomic orbitals, in second variation, and positive where parallel to the atom's spin.", "As a magnet it has no easy axis, and so no magnetic hardness.", "The dipolar part is summed over the spin density of the run without spin–orbit coupling. It leaves out each atom's field on itself, taking an atom to be all the points that lie nearest to it.", "In its projected form, r²SCAN sees the spin density only along the direction that is being tested, so a tilt of the spins away from that direction has no exchange field.", "The finest k-mesh has 3,136 points. The directions' energies are summed on it by tetrahedra, which have no smearing but converge more slowly with the k-mesh. The density, the spin and orbital moments and the elements' shares have a Gaussian smearing of 0.1 eV. The PAW data and the cutoff, of 528 eV, are the defaults of the DFT code."]}, "run_times": {"this_property": ["r²SCAN single point (8 atoms, 392 k-points, spin-polarised): 29 s on 4 vCPUs (Intel Xeon).", "NumPy and SciPy, dipolar sum over the spin density: 4 s on 4 vCPUs (Intel Xeon).", "r²SCAN single point with force-theorem magnetic anisotropy, continued from the converged state, 2 runs (8 atoms, 392 k-points, spin-polarised): 70 s and 4.8 min (3,136-point k-mesh for the non-self-consistent bands) on 4 vCPUs (Intel Xeon).", "Together these used 26 vCPU-minutes."]}}